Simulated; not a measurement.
{"formula": "Sr2MnGaO5", "space_group": "Ima2", "property": "effective masses", "method": {"name": "r²SCAN+U without spin–orbit coupling or phonons, as the bare bands' conductivity masses, averaged over each edge's carriers at 300 K", "program": "The DFT code and BoltzTraP2 26.3.1", "known_error": "We have no test on magnets, whose masses depend strongly on the functional and the U."}, "notes": ["A carrier's mass is the harmonic mean over directions.", "The distance to the next band is the least at one k-point, among the states within 0.1 eV of the edge.", "The moments are held in their order, which a real crystal may have lost at 300 K. Another order, even of nearly the same energy, can halve or double a heavy mass.", "Values are capped at 50 mₑ. A heavier mass is only rough, and the interpolation's noise can make it far too light.", "These masses can depend strongly on the U, and with the same U two codes differed by a quarter in one of our tests. Real carriers in such a crystal may hop as small polarons, which are left out.", "Coordinates of k are in the reciprocal axes of the conventional cell.", "The remaining notes are on the crystal's structure and ground state.", "In our tests on oxides, the gap in r²SCAN with a U missed measured ones by 0.5 eV on average, and was about as often too wide as too narrow.", "r²SCAN+U can choose the wrong magnetic order, or give one to a crystal that really has none."], "caution": "Some of these results are doubtful; see the notes after them.", "structure": {"cell": {"a": 16.329, "b": 5.498, "c": 5.355}, "sites": [["Sr", "8c", 0.1121, 0.0135, 0], ["Mn", "4a", 0, 0, 0.4973], ["Ga", "4b", 0.25, 0.5695, 0.04], ["O", "4b", 0.25, 0.6222, 0.3882], ["O", "8c", 0.0049, 0.7484, 0.2483], ["O", "8c", 0.1457, 0.0422, 0.4804]], "relaxed_in": "r²SCAN+U (U = 1.7 eV on Mn)", "starting_structure": "a calculated one from the Materials Project"}, "values": {"electron_mass_mₑ": 0.6, "electron_masses_by_direction_mₑ": {"along b": 0.38, "along c": 0.42, "along a": "over 50"}, "electron_density_of_states_mass_mₑ": 1.6, "effective_density_of_conduction_states_at_300_K_per_cm3": 5.1e+19, "conduction_bottom_at": "Γ", "distance_to_the_next_conduction_band_of_its_spin_eV": 2.08, "hole_mass_mₑ": 2.5, "hole_masses_by_direction_mₑ": {"along a": 1.6, "along c": 3.4, "along b": 3.6}, "hole_density_of_states_mass_mₑ": 2.5, "effective_density_of_valence_states_at_300_K_per_cm3": 1e+20, "valence_top_at": "zone-boundary point k = (0.5, 0.5, 0)", "distance_to_the_next_valence_band_of_its_spin_eV": 0.3}, "ground_state": {"method": "r²SCAN+U", "program": "dft", "energy_above_hull_meV_per_atom": 0, "magnetic_order": "antiferromagnetic"}, "notes_on_the_results": {"notes": ["Electrons, whose edge lies at Γ: 0.38 mₑ along b, 0.42 along c and 84000 along a, with a harmonic mean of 0.60. Their density-of-states mass, with all bands and valleys, is 1.60 mₑ. At the edge's own wavevector, the next band of its spin lies 2.13 eV higher. Among the states within 0.1 eV of the edge, that vertical distance falls to about 2.08 eV.", "The gap of these bands, 1.49 eV, is well under HSE06's, 2.87, but HSE06 can overstate the gaps of such compounds, so either may be the nearer.", "The remaining notes are on the crystal's structure and ground state.", "The crystal's relaxation began in space group C2 with 18 atoms in the primitive cell, and ended within 0.03 Å of the higher symmetry of space group Ima2.", "Against the structure on which the magnetic orders were first compared, the lowest one's relaxation strains the crystal by up to 2.2% and shifts atoms by up to 0.06 Å."]}, "run_times": {"this_property": ["r²SCAN+U single point with band energies, 7 runs (18 atoms, 147 k-points, spin-polarised): from 21 s (bands at 1 k-point) to 1.8 min (bands at 320 k-points) on 16 vCPUs (AMD EPYC), summing to 7.0 min.", "BoltzTraP2, band interpolation and Boltzmann transport (18 atoms, 10 bands, 657 irreducible k-points): 34 s on 4 vCPUs (AMD EPYC).", "Together these used 1.9 vCPU-hours."]}}